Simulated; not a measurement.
{"series": "CHCHCHCHCHCC*, on the clean faces of conductors", "what_changes": "the face", "about": "These values are gathered from the members' own records, and the series may have further members that aren't given here. A pair of members is compared in the methods that have both. The methods disagree on it if two put it in opposite orders, each by more than any stated margin, and it's otherwise too close to tell if one is within that margin. Signs are counted likewise. A percentage is null where the mean size is within the margin. Agreement between methods doesn't show that they're right.", "quantities": [{"quantity": "the energy of 7 CH4(g) → CHCHCHCHCHCC* + 11.5 H2(g), in eV", "methods_and_checks": ["Plane-wave PAW DFT. rev-vdW-DF2 made the structures and vibrations, from starts that learned potentials proposed, and r²SCAN+rVV10, optB88-vdW and RPBE are single points on those structures. optB88-vdW is close kin to rev-vdW-DF2, so their agreement shows little, and RPBE has no dispersion, so it binds large fragments too weakly. A star marks what is adsorbed. Each fragment is alone in its cell on a clean face, where a film that grows is crowded and rough. Energies are electronic, with no zero-point energy unless they say so. Against 9 binding energies of H, O and small molecules on Ru, Rh and Ir, derived from measurements, the mean absolute error was 0.33 eV (29% of the mean size) in rev-vdW-DF2, 0.49 (43%) in r²SCAN+rVV10, 0.33 (29%) in optB88-vdW and 0.29 (25%) in RPBE. In rev-vdW-DF2, all of them were too strong. RPBE's error is mostly that of NH₃ and two alkanes, which it binds too weakly or not at all. In rev-vdW-DF2, 7 differences between them of over 0.2 eV (0.61 on average) were 25% off, and 100% had the right sign. So rev-vdW-DF2 missed our pass mark (0.2 eV and 25%, with differences under 50% off and 85% right in sign). Trends between faces are barely tested. No measured case had a halogen, a precursor or a large ligand, or was on Mo or a compound."], "members": [{"member": "Cu(111)", "rev-vdW-DF2": 10.14, "r²SCAN+rVV10": 10.78, "optB88-vdW": 10.03, "RPBE": 12.19}, {"member": "Mo(110)", "rev-vdW-DF2": 4.95, "r²SCAN+rVV10": 5.63, "optB88-vdW": 5.15, "RPBE": 7.46}], "agreement": {"margin": 0.05, "all methods but RPBE": {"on_each_member's_sign": {"agree": 2, "disagree": 0}, "on_each_pair's_order": {"agree": 1, "disagree": 0}}, "all methods": {"on_each_member's_sign": {"agree": 2, "disagree": 0}, "on_each_pair's_order": {"agree": 1, "disagree": 0}}, "r²SCAN+rVV10 against rev-vdW-DF2": {"on_each_member's_sign": {"agree": 2, "disagree": 0}, "on_each_pair's_order": {"agree": 1, "disagree": 0}, "mean_difference": 0.66, "mean_absolute_difference_as_percent_of_the_mean_size": 8.7, "mean_absolute_difference_in_changes_between_members_as_percent_of_their_mean_size": 0.8}, "optB88-vdW against rev-vdW-DF2": {"on_each_member's_sign": {"agree": 2, "disagree": 0}, "on_each_pair's_order": {"agree": 1, "disagree": 0}, "mean_difference": 0.045, "mean_absolute_difference_as_percent_of_the_mean_size": 2.1, "mean_absolute_difference_in_changes_between_members_as_percent_of_their_mean_size": 6.0}, "RPBE against rev-vdW-DF2": {"on_each_member's_sign": {"agree": 2, "disagree": 0}, "on_each_pair's_order": {"agree": 1, "disagree": 0}, "mean_difference": 2.28, "mean_absolute_difference_as_percent_of_the_mean_size": 30.2, "mean_absolute_difference_in_changes_between_members_as_percent_of_their_mean_size": 8.9}}}]}